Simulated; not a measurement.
{"material": "AlN/In₀.₀₆₂₅Al₀.₇₅Ga₀.₁₈₇₅N on AlN(0001)", "family": "junctions of wurtzite nitrides and oxides", "design": {"substrate": "AlN", "face": "0001", "first": "AlN", "second": "In0.0625Al0.75Ga0.1875N"}, "junction": "AlN/In₀.₀₆₂₅Al₀.₇₅Ga₀.₁₈₇₅N on AlN(0001)", "substrate": "AlN", "face": "0001", "method": "VASP. Each layer is strained to the substrate's lattice and relaxed in r²SCAN+rVV10. Its band edges are HSE06's, plus the shift that spin–orbit coupling gives the valence edge in r²SCAN. A superlattice of the two, relaxed in r²SCAN, lines them up. An alloy's conduction edge is the centre of its lowest unfolded valley.", "check_against_measurements": {"summary": "Against ten measured wurtzite junctions, all with GaN or ZnO as one side, changes in the barrier for holes were worse than predicting none. That comes from ScAlN on GaN, which missed a second-hand value (Jin et al., 2020, as quoted by Lonergan et al., 2026) by 0.79 eV. Our DFT code gives the same barrier within 0.01, and the cause is unchecked. Scandium was left out of these rules after that was seen. The other nine missed by 0.07 on average, where their measured barriers average only 0.11 and none is over 0.25, so they miss the bar too. Of four barriers for electrons, two came out at about half the measured value, and one at over twice it. Larger barriers are unchecked, and the gaps weren't scored.", "properties": {"barrier for electrons": {"bar": "missed, with only four measured junctions against the six needed, which were 0.18 eV off on barriers that average 0.33", "least_change_taken_as_resolved": "0.35 eV"}, "barrier for holes": {"bar": "missed, with an error in a change of 0.25 eV, or 0.09 without one junction with scandium, where predicting no change has 0.17 and the bar is half of that", "least_change_taken_as_resolved": "0.35 eV"}}, "failed": {"barrier for holes, counting one junction with scandium, which was then left out of the family": "an error in a change of 0.25 eV, against a bar of 0.09 and 0.17 for predicting no change"}}, "limits": "The atoms are at rest and the interfaces abrupt. Each layer is taken as coherent and uniform, whether or not it could be grown so. This method's gaps are mostly too small, by up to about 0.3 eV in cubic III–V compounds, 0.5 in cubic II–VI ones and 0.9 in ZnO, so it can close a narrow gap that is really open. On this polar face the layers' polarisation gives them fields. The barriers are the steps at the interfaces, without those. An alloy's small cell can split its top valence bands without any strain, which lifts its valence edge. The small cell also mixes the valleys, so the conduction edge can lie 0.3 eV above the cell's lowest level, and is then uncertain by about 0.1. The line-up is the mean over two cuts of the alloy's cell, of which the first is shown.", "definition": "A barrier is the step in energy that a carrier meets in passing from the first layer into the second, as the mean of the superlattice's two interfaces. For electrons it is the second layer's conduction edge less the first's, and for holes the first layer's valence edge less the second's.", "barriers_eV": {"HSE06": {"electrons": -0.759, "holes": -0.43}, "HSE06 with spin–orbit coupling": {"electrons": -0.759, "holes": -0.431}}, "alignment_as_calculated": "of type I, with both carriers in the second layer", "fields_along_0001_in_the_superlattices_layers_MV_per_cm": [3.3, -2.9], "first_layer": {"material": "AlN", "cell": "four atoms", "unstrained_a_by_Vegards_law_A": 3.102, "mean_strain_in_plane_percent": 0.0, "strain_along_growth_axis_percent": 0.0, "mean_tensile_stress_in_plane_GPa": 0.0, "mean_bond_lengths_A": {"Al–N": 1.888}, "band_gap_eV": {"HSE06": 5.637, "HSE06 with spin–orbit coupling": 5.636}, "HSE06_valleys_above_conduction_edge_eV": {"Γ": [-0.0], "U": [0.67, 0.67, 0.67], "K": [0.71], "M": [1.55, 1.55, 1.55]}, "r2SCAN_splitting_of_top_two_valence_bands_eV": 0.223, "structure_before_relaxing": {"cell_A": [[3.102, 0.0, 0.0], [-1.551, 2.686, 0.0], [0.0, 0.0, 4.97]], "symbols": ["Al", "N", "Al", "N"], "positions_A": [[-0.0, 1.791, 1.242], [-0.0, 1.791, 3.106], [1.551, 0.895, 3.728], [1.551, 0.895, 0.621]]}, "structure_after_relaxing": {"cell_A": [[3.102, 0.0, 0.0], [-1.551, 2.686, 0.0], [0.0, 0.0, 4.97]], "symbols": ["Al", "N", "Al", "N"], "positions_A": [[0.0, 1.791, 1.226], [-0.0, 1.791, 3.123], [1.551, 0.895, 3.711], [1.551, 0.895, 0.638]]}}, "second_layer": {"material": "In0.0625Al0.75Ga0.1875N", "cell": "one special quasirandom structure of 32 atoms", "unstrained_a_by_Vegards_law_A": 3.144, "mean_strain_in_plane_percent": -1.34, "strain_along_growth_axis_percent": 0.99, "mean_tensile_stress_in_plane_GPa": -6.1, "mean_bond_lengths_A": {"Al–N": 1.884, "Ga–N": 1.937, "In–N": 2.075}, "band_gap_eV": {"HSE06": 4.447, "HSE06 with spin–orbit coupling": 4.446}, "HSE06_valleys_above_conduction_edge_eV": {"Γ": [0.0], "U": [1.22, 1.23, 1.21], "K": [1.44], "M": [2.13, 2.11, 2.08]}, "r2SCAN_splitting_of_top_two_valence_bands_by_strain_and_the_cells_low_symmetry_eV": 0.169, "structure_before_relaxing": {"cell_A": [[6.204, 0.0, 0.0], [-3.102, 5.373, 0.0], [0.0, 0.0, 10.194]], "symbols": ["In", "N", "Al", "N", "Al", "N", "Al", "N", "Al", "N", "Al", "N", "Ga", "N", "Al", "N", "Ga", "N", "Al", "N", "Al", "N", "Al", "N", "Al", "N", "Ga", "N", "Al", "N", "Al", "N"], "positions_A": [[-0.0, 1.791, 1.274], [-0.0, 1.791, 3.186], [1.551, 0.895, 3.823], [1.551, 0.895, 0.637], [-0.0, 1.791, 6.371], [-0.0, 1.791, 8.283], [1.551, 0.895, 8.92], [1.551, 0.895, 5.734], [-1.551, 4.477, 1.274], [-1.551, 4.477, 3.186], [-0.0, 3.582, 3.823], [-0.0, 3.582, 0.637], [-1.551, 4.477, 6.371], [-1.551, 4.477, 8.283], [-0.0, 3.582, 8.92], [-0.0, 3.582, 5.734], [3.102, 1.791, 1.274], [3.102, 1.791, 3.186], [4.653, 0.895, 3.823], [4.653, 0.895, 0.637], [3.102, 1.791, 6.371], [3.102, 1.791, 8.283], [4.653, 0.895, 8.92], [4.653, 0.895, 5.734], [1.551, 4.477, 1.274], [1.551, 4.477, 3.186], [3.102, 3.582, 3.823], [3.102, 3.582, 0.637], [1.551, 4.477, 6.371], [1.551, 4.477, 8.283], [3.102, 3.582, 8.92], [3.102, 3.582, 5.734]]}, "structure_after_relaxing": {"cell_A": [[6.204, 0.0, 0.0], [-3.102, 5.373, 0.0], [0.0, 0.0, 10.212]], "symbols": ["In", "N", "Al", "N", "Al", "N", "Al", "N", "Al", "N", "Al", "N", "Ga", "N", "Al", "N", "Ga", "N", "Al", "N", "Al", "N", "Al", "N", "Al", "N", "Ga", "N", "Al", "N", "Al", "N"], "positions_A": [[-0.004, 1.786, 1.32], [-0.003, 1.788, 3.429], [1.565, 0.882, 3.882], [1.634, 0.81, 0.537], [0.001, 1.795, 6.369], [0.001, 1.796, 8.286], [1.562, 0.895, 8.883], [1.563, 0.926, 5.767], [-1.536, 4.483, 1.243], [-1.512, 4.501, 3.17], [0.003, 3.604, 3.867], [0.002, 3.71, 0.563], [-1.553, 4.474, 6.402], [-1.558, 4.471, 8.337], [0.006, 3.594, 8.898], [0.035, 3.579, 5.755], [3.104, 1.776, 1.258], [3.104, 1.744, 3.227], [4.638, 0.879, 3.892], [4.568, 0.805, 0.524], [3.103, 1.794, 6.393], [3.102, 1.805, 8.282], [4.643, 0.888, 8.869], [4.643, 0.888, 5.788], [1.537, 4.484, 1.245], [1.511, 4.505, 3.165], [3.099, 3.588, 3.818], [3.1, 3.62, 0.635], [1.551, 4.477, 6.395], [1.559, 4.47, 8.278], [3.096, 3.583, 8.928], [3.067, 3.565, 5.771]]}}, "superlattice_before_relaxing": {"cell_A": [[6.204, 0.0, 0.0], [-3.102, 5.373, 0.0], [0.0, 0.0, 30.228]], "symbols": ["Al", "N", "Al", "N", "Al", "N", "Al", "N", "Al", "N", "Al", "N", "Al", "N", "Al", "N", "Al", "N", "Al", "N", "Al", "N", "Al", "N", "Al", "N", "Al", "N", "Al", "N", "Al", "N", "Al", "N", "Al", "N", "Al", "N", "Al", "N", "Al", "N", "Al", "N", "Al", "N", "Al", "N", "In", "N", "Al", "N", "Al", "N", "Al", "N", "Al", "N", "Al", "N", "Ga", "N", "Al", "N", "Ga", "N", "Al", "N", "Al", "N", "Al", "N", "Al", "N", "Ga", "N", "Al", "N", "Al", "N", "In", "N", "Al", "N", "Al", "N", "Al", "N", "Ga", "N", "Al", "N", "Al", "N", "Ga", "N"], "positions_A": [[-0.0, 1.791, 1.226], [-0.0, 1.791, 3.123], [1.551, 0.895, 3.711], [1.551, 0.895, 0.638], [-0.0, 1.791, 6.196], [-0.0, 1.791, 8.093], [1.551, 0.895, 8.681], [1.551, 0.895, 5.608], [-0.0, 1.791, 11.166], [-0.0, 1.791, 13.063], [1.551, 0.895, 13.651], [1.551, 0.895, 10.578], [-1.551, 4.477, 1.226], [-1.551, 4.477, 3.123], [-0.0, 3.582, 3.711], [-0.0, 3.582, 0.638], [-1.551, 4.477, 6.196], [-1.551, 4.477, 8.093], [-0.0, 3.582, 8.681], [-0.0, 3.582, 5.608], [-1.551, 4.477, 11.166], [-1.551, 4.477, 13.063], [-0.0, 3.582, 13.651], [-0.0, 3.582, 10.578], [3.102, 1.791, 1.226], [3.102, 1.791, 3.123], [4.653, 0.895, 3.711], [4.653, 0.895, 0.638], [3.102, 1.791, 6.196], [3.102, 1.791, 8.093], [4.653, 0.895, 8.681], [4.653, 0.895, 5.608], [3.102, 1.791, 11.166], [3.102, 1.791, 13.063], [4.653, 0.895, 13.651], [4.653, 0.895, 10.578], [1.551, 4.477, 1.226], [1.551, 4.477, 3.123], [3.102, 3.582, 3.711], [3.102, 3.582, 0.638], [1.551, 4.477, 6.196], [1.551, 4.477, 8.093], [3.102, 3.582, 8.681], [3.102, 3.582, 5.608], [1.551, 4.477, 11.166], [1.551, 4.477, 13.063], [3.102, 3.582, 13.651], [3.102, 3.582, 10.578], [-0.004, 1.786, 16.23], [-0.003, 1.788, 18.339], [1.565, 0.882, 18.792], [1.634, 0.81, 15.447], [0.001, 1.795, 21.28], [0.001, 1.796, 23.197], [1.562, 0.895, 23.794], [1.563, 0.926, 20.678], [-1.536, 4.483, 16.154], [-1.512, 4.501, 18.081], [0.003, 3.604, 18.778], [0.002, 3.71, 15.474], [-1.553, 4.474, 21.313], [-1.558, 4.471, 23.248], [0.006, 3.594, 23.808], [0.035, 3.579, 20.666], [3.104, 1.776, 16.168], [3.104, 1.744, 18.137], [4.638, 0.879, 18.802], [4.568, 0.805, 15.435], [3.103, 1.794, 21.303], [3.102, 1.805, 23.192], [4.643, 0.888, 23.78], [4.643, 0.888, 20.699], [1.537, 4.484, 16.156], [1.511, 4.505, 18.075], [3.099, 3.588, 18.729], [3.1, 3.62, 15.545], [1.551, 4.477, 21.305], [1.559, 4.47, 23.188], [3.096, 3.583, 23.838], [3.067, 3.565, 20.682], [-0.004, 1.786, 26.442], [-0.003, 1.788, 28.551], [1.565, 0.882, 29.004], [1.634, 0.81, 25.659], [-1.536, 4.483, 26.365], [-1.512, 4.501, 28.292], [0.003, 3.604, 28.989], [0.002, 3.71, 25.685], [3.104, 1.776, 26.38], [3.104, 1.744, 28.349], [4.638, 0.879, 29.014], [4.568, 0.805, 25.647], [1.537, 4.484, 26.367], [1.511, 4.505, 28.287], [3.099, 3.588, 28.941], [3.1, 3.62, 25.757]]}, "superlattice_after_relaxing": {"cell_A": [[6.204, 0.0, 0.0], [-3.102, 5.373, 0.0], [0.0, 0.0, 30.228]], "symbols": ["Al", "N", "Al", "N", "Al", "N", "Al", "N", "Al", "N", "Al", "N", "Al", "N", "Al", "N", "Al", "N", "Al", "N", "Al", "N", "Al", "N", "Al", "N", "Al", "N", "Al", "N", "Al", "N", "Al", "N", "Al", "N", "Al", "N", "Al", "N", "Al", "N", "Al", "N", "Al", "N", "Al", "N", "In", "N", "Al", "N", "Al", "N", "Al", "N", "Al", "N", "Al", "N", "Ga", "N", "Al", "N", "Ga", "N", "Al", "N", "Al", "N", "Al", "N", "Al", "N", "Ga", "N", "Al", "N", "Al", "N", "In", "N", "Al", "N", "Al", "N", "Al", "N", "Ga", "N", "Al", "N", "Al", "N", "Ga", "N"], "positions_A": [[0.002, 1.793, 1.201], [0.001, 1.793, 3.103], [1.549, 0.899, 3.712], [1.565, 0.885, 0.642], [0.0, 1.791, 6.196], [-0.001, 1.791, 8.083], [1.55, 0.896, 8.676], [1.55, 0.897, 5.6], [-0.001, 1.793, 11.164], [-0.001, 1.794, 13.061], [1.562, 0.885, 13.618], [1.549, 0.897, 10.565], [-1.546, 4.479, 1.248], [-1.55, 4.477, 3.13], [0.001, 3.579, 3.715], [0.001, 3.601, 0.634], [-1.55, 4.479, 6.192], [-1.55, 4.479, 8.08], [-0.001, 3.582, 8.673], [0.0, 3.581, 5.602], [-1.556, 4.474, 11.147], [-1.56, 4.47, 13.03], [-0.002, 3.6, 13.63], [-0.001, 3.581, 10.561], [3.103, 1.788, 1.242], [3.103, 1.792, 3.127], [4.657, 0.899, 3.712], [4.642, 0.885, 0.643], [3.102, 1.79, 6.193], [3.102, 1.79, 8.08], [4.653, 0.896, 8.677], [4.655, 0.897, 5.6], [3.101, 1.798, 11.152], [3.1, 1.803, 13.037], [4.639, 0.885, 13.616], [4.653, 0.897, 10.566], [1.549, 4.479, 1.248], [1.552, 4.477, 3.13], [3.103, 3.582, 3.72], [3.104, 3.586, 0.666], [1.55, 4.479, 6.192], [1.549, 4.479, 8.08], [3.102, 3.582, 8.665], [3.102, 3.582, 5.606], [1.554, 4.473, 11.147], [1.557, 4.469, 13.03], [3.101, 3.586, 13.655], [3.101, 3.582, 10.548], [-0.005, 1.786, 16.25], [-0.004, 1.786, 18.362], [1.564, 0.881, 18.809], [1.633, 0.802, 15.483], [0.001, 1.793, 21.286], [0.002, 1.796, 23.204], [1.562, 0.895, 23.791], [1.562, 0.925, 20.694], [-1.539, 4.48, 16.185], [-1.513, 4.499, 18.11], [0.002, 3.601, 18.794], [-0.003, 3.712, 15.508], [-1.553, 4.472, 21.32], [-1.557, 4.47, 23.255], [0.007, 3.594, 23.807], [0.035, 3.577, 20.681], [3.1, 1.776, 16.191], [3.102, 1.742, 18.162], [4.637, 0.877, 18.817], [4.565, 0.802, 15.479], [3.103, 1.792, 21.31], [3.102, 1.805, 23.199], [4.644, 0.888, 23.778], [4.643, 0.886, 20.714], [1.535, 4.48, 16.181], [1.509, 4.502, 18.101], [3.097, 3.586, 18.745], [3.1, 3.62, 15.578], [1.551, 4.476, 21.312], [1.559, 4.47, 23.195], [3.096, 3.583, 23.834], [3.066, 3.564, 20.699], [-0.001, 1.789, 26.432], [0.002, 1.791, 28.544], [1.569, 0.879, 28.983], [1.636, 0.811, 25.656], [-1.536, 4.483, 26.35], [-1.51, 4.502, 28.275], [0.002, 3.609, 28.97], [0.005, 3.712, 25.684], [3.105, 1.78, 26.367], [3.105, 1.748, 28.339], [4.639, 0.88, 28.986], [4.57, 0.806, 25.647], [1.54, 4.484, 26.357], [1.514, 4.503, 28.278], [3.105, 3.591, 28.93], [3.101, 3.621, 25.753]]}, "run_times": ["r²SCAN+rVV10 relaxation of a strained layer in VASP, 2 runs (4 to 32 atoms): 98 to 993 s each on 16 vCPUs (Intel Xeon).", "r²SCAN and HSE06 levels of a strained layer in VASP, 2 runs (4 to 32 atoms): 66 to 1,039 s each on 16 vCPUs (AMD EPYC, Intel Xeon).", "r²SCAN levels of a strained layer, without and with spin–orbit coupling, in VASP, 2 runs (4 to 32 atoms): 37 to 619 s each on 16 vCPUs (AMD EPYC, Intel Xeon).", "r²SCAN relaxation of the superlattice in VASP, 2 runs (96 atoms): 534 to 1,871 s each on 60 vCPUs (Intel Xeon)."]}